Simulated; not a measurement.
{"formula": "Ba2SrAlSi2", "space_group": "Ibam", "property": "magnetic moments under pressure", "method": {"name": "r²SCAN, from cells of slightly less and more volume with the shape and atoms relaxed, at 0 K", "program": "dft", "known_error": "In our tests of r²SCAN on three strongly magnetic metals, the net moment's fall with pressure was within 12% of the measured one in two of them, but three times too small in YFe₂, and in 29 crystals whose d ln m/d ln V was 1 or more, another meta-GGA found no magnetic order in half, and typically differed by a factor of two in the rest."}, "caution": "The crystal's structure or ground state is in some doubt; see the notes after the results.", "structure": {"cell": {"a": 7.81, "b": 14.374, "c": 6.967}, "sites": [["Ba", "8j", 0.1825, 0.3181, 0], ["Sr", "4a", 0, 0, 0.25], ["Al", "4b", 0.5, 0, 0.25], ["Si", "8j", 0.1957, 0.5839, 0]], "relaxed_in": "r²SCAN", "starting_structure": "a calculated one from the Alexandria database"}, "values": {"log_moment_slope_with_log_volume": 0.93, "hydrostatic_bulk_modulus_GPa": 27.1}, "ground_state": {"method": "r²SCAN", "program": "dft", "energy_above_hull_meV_per_atom": 101, "magnetic_order": "ferromagnetic", "kind_of_order_is_decided_in_this_method": false}, "notes_on_the_results": {"notes": ["With 2% less and more volume (steps of 0.02 in ln V), and the shape and atoms relaxed, in the same magnetic order, the pressure changes by +0.55 and −0.53 GPa, which is a bulk modulus of 27.1 GPa. Each 1% of volume changes a by 0.51%, b by 0.12% and c by 0.37%.", "The integral of the spin density's size, which is 0.19 μB per atom, changes by −2.08% when squeezed and by +1.64% when stretched, so d ln m/d ln V is 0.93. The net moment changes by −0.013 and +0.009 μB per formula unit.", "The remaining notes are on the crystal's structure and ground state.", "DFT often gives a metal weak moments that the real one lacks, so this one's may not be real."]}, "run_times": {"this_property": ["r²SCAN relaxation in a fixed cell, 8 runs (12 atoms, 240 k-points, spin-polarised): from 28 s (1 step) to 86 s (4 steps) on 16 vCPUs (Intel Xeon), summing to 6.2 min."]}}